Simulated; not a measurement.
{"formula": "Be2GeSiAs4", "space_group": "I-4", "property": "point defect", "of": {"defect": "Al on Si's site"}, "method": {"name": "HSE06 supercell at one k-point, with the atoms held where r²SCAN left them after a search in PBEsol, and corrected for its size", "program": "VASP 6.6.1, with our DFT code for the band gap and the permittivities, and pydefect 0.10.1 for the correction", "known_error": "Only two deep acceptors' levels were checked, which were 0.06 and 0.13 eV deeper than measured."}, "notes": ["Charges from +1 to −1 were calculated, in a supercell of 48 atoms whose images lie 10.0 Å apart. There, at one mean-value k-point, away from Γ, VASP relaxed eight defect structures with PBEsol, and then, with r²SCAN, the best at each charge that the defect held. A relaxation stops, often at its first step in the second functional, once it is predicted to gain under 4 meV more in the first or 8 meV in the second, and that gain is counted. One that runs out of steps may have up to 50 meV left. The size correction (after Kumagai and Oba) uses a static permittivity of 11.3 to 11.6 by axis.", "Only the nearest neighbours are listed, so longer bonds may be left out.", "A shallow level's depth isn't the hybrid's own, since the model takes its mass and permittivity from the study in r²SCAN."], "structure": {"cell": {"a": 5.367, "c": 10.745}, "sites": [["Be", "2a", 0, 0, 0], ["Be", "2c", 0, 0.5, 0.25], ["Ge", "2b", 0, 0, 0.5], ["Si", "2d", 0, 0.5, 0.75], ["As", "8g", 0.2274, 0.2441, 0.1273]], "relaxed_in": "r²SCAN", "starting_structure": "a calculated one from the Open Quantum Materials Database"}, "values": {"host_band_gap_eV": 1.26, "stable_charges": [0, -1], "transition_levels": [{"charges": "0/-1", "above_valence_band_eV": 0.04, "below_conduction_band_eV": 1.21, "kind": "shallow acceptor"}]}, "ground_state": {"method": "r²SCAN", "program": "our DFT code", "energy_above_hull_meV_per_atom": 0, "magnetic_order": "none"}, "notes_on_the_results": {"notes": ["VASP then ran HSE06 on two of the defect's structures and on the perfect cell, with the atoms held. Those are the states that were stable in r²SCAN or might become so, and the hybrid hasn't tested any other charge. The valence-band top is the perfect cell's highest level, moved by r²SCAN's step from its k-point to the true top, and the gap of 1.3 eV is HSE06's by our DFT code.", "As the Fermi level rises through the gap, the defect's charge goes from 0 to −1. (0/−1) is shallow: no deeper state of its hole was found, and a hydrogen-like model with a calculated band mass of 0.41 free-electron masses binds it by roughly 0.042 eV. No positive state was found to be stable in the gap.", "Counting from the valence-band top, the study from r²SCAN's energies, in the same gap, has (0/−1) shallow, about 0.042 eV from the valence-band top by a hydrogen-like model.", "At a charge of −1, it has 4 As at 2.42 Å, where Si had 4 As at 2.37 Å.", "The remaining notes are on the crystal's structure and ground state.", "At its size, the gap in r²SCAN is typically 20 to 40% too narrow, by our tests, and can be under half the real one."]}, "run_times": {"this_property": ["Our DFT code, r²SCAN single point (8 atoms, 75 k-points): 5 s on 4 vCPUs (AMD EPYC).", "Our DFT code, HSE06 single point with band energies (8 atoms, 5×5×5 k-mesh, bands at 2 k-points): 59 s on 16 vCPUs (AMD EPYC).", "Our DFT code, r²SCAN single point with band energies (8 atoms, 128 k-points, bands at 4 k-points): 10 s on 4 vCPUs (AMD EPYC).", "Our DFT code, r²SCAN DFPT Γ-point phonons, permittivity and Born charges with their ground state (8 atoms, 128 k-points, 432-point k-mesh for the density and further k-points of its own for the field's response): 75 s on 16 vCPUs (AMD EPYC).", "pydefect, finite-size charge corrections, 8 runs: 2 s each on 4 vCPUs (AMD EPYC), summing to 16 s.", "Its runs, timed or not, include those on the perfect crystal, and the semilocal search for the defect's structures."]}}